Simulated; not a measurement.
{"formula": "BeH2", "space_group": "Ibam", "property": "relaxed structure and ground state", "method": {"name": "rev-vdW-DF2", "program": "VASP 6.6.1", "in_general": "The crystal is relaxed with density functional theory in VASP, a plane-wave PAW code, using rev-vdW-DF2, a nonlocal van der Waals functional, with spin. DFT starts from a learned potential's guess (PET-MAD or PET-OMat) where that lies near the starting structure, and from the starting structure too where the guess goes far. A few collinear magnetic orders are tried wherever a moment survives, and the relaxation keeps the starting symmetry unless such an order lowers it. All this is at 0 K, for perfectly ordered crystals, without zero-point energy, spin–orbit coupling or a Hubbard U. VASP gives the energies, forces and stresses, and our own optimiser moves the atoms and the cell, with the stress corrected for the finite cutoff."}, "values": {"volume_Å3_per_atom": 7.75, "density_g_per_cm3": 0.79, "formation_energy_eV_per_atom": -0.1, "band_gap_eV": 5.48, "least_direct_gap_eV": 5.48, "magnetic_order": "none"}, "structure": {"cell": {"a": 4.083, "b": 8.955, "c": 7.627}, "sites": [["Be", "4a", 0, 0, 0.25], ["Be", "8j", 0.1229, 0.1682, 0], ["H", "8j", 0.2258, 0.8124, 0], ["H", "16k", 0.2293, 0.0885, 0.1524]], "relaxed_in": "rev-vdW-DF2", "starting_structure": "a measured one from the Crystallography Open Database", "before_relaxation": {"space_group": "Ibam", "cell": {"a": 4.16, "b": 9.082, "c": 7.707}, "sites": [["Be", "4a", 0, 0, 0.25], ["Be", "8j", 0.1253, 0.1699, 0], ["H", "8j", 0.2177, 0.8055, 0], ["H", "16k", 0.1949, 0.0895, 0.1515]]}}, "measured": ["Measured at an unlisted temperature: a = 4.160 Å, b = 9.082 Å and c = 7.707 Å (Smith et al., Solid State Communications 67, 491, 1988; COD 1540992). The relaxed volume is 4.2% smaller. In the measured cell, the relaxed fractional coordinates put every atom but H within 0.02 Å of its measured place, and every H within 0.15 Å. A measured place of H is often rough, above all where it was found with X-rays, which hardly see H and put it too near the atom that it is bonded to."], "notes_on_the_results": {"notes": ["Relaxed BeH₂: space group Ibam, 18 atoms in the primitive cell, 7.75 Å³ per atom, 0.79 g/cm³", "Neighbours: Be1 has 4 H at 1.43 Å [BeH₄ tetrahedron, angles 99 to 117°]. Be2 has 4 H at 1.43 Å [BeH₄ tetrahedron]. H1 has 2 Be at 1.43 Å (123° apart). H2 has 2 Be at 1.43 Å (120° apart). The shortest Be–Be distance is 2.48 Å.", "Formation energy: −0.100 eV per atom, from hcp Be (space group P6_3/mmc) and H₂ molecules.", "Magnetism: no moments survive from a start with parallel spins.", "Band gap (rev-vdW-DF2): 5.48 eV, direct, at the zone-boundary point k = (0, 1, 0). Here k is in the reciprocal axes of the conventional cell."]}, "run_times": {"this_calculation": ["VASP, rev-vdW-DF2 single point, 2 runs (18 atoms): 23 s (144 k-points) and 28 s (45 k-points, spin-polarised, light settings) on 32 vCPUs (AMD EPYC).", "The learned potential PET-OMat, finite-difference Hessian to precondition DFT's relaxation (18 atoms): 10 s on 4 vCPUs (AMD EPYC).", "VASP, rev-vdW-DF2 relaxation (18 atoms, 45 k-points, 3 steps): 43 s on 32 vCPUs (Intel Xeon).", "VASP, rev-vdW-DF2 single point with band energies (18 atoms, 81 k-points, bands at 113 k-points): 40 s on 32 vCPUs (AMD EPYC).", "Together these used 72 vCPU-minutes."]}}